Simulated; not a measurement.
{"film": "NiAl", "face": "NiAl(100)", "precursor": "Ni(iPr-dad)2", "co_reactants": ["Al(N(CH3)2)3", "H2"], "abbreviations": {"iPr-dad": "1,4-diisopropyl-1,4-diazabutadiene, C8H16N2"}, "about": "A calculated cycle of thermal atomic layer deposition (ALD), in growth on one face of the film itself, so it says nothing of nucleation on another material. Its values are calculated, and use a measurement only where they say so. The precursor and the process may never have been tried, and volatility wasn't calculated. * marks an adsorbed species, (g) a gas and (s) a solid. Formulas show which atoms are joined, and no multiple bonds.", "caveat": "In rev-vdW-DF2's tests of this slab with Cl, CO and an adatom, a finer k-mesh than the energies' moved an energy of adsorption by up to 0.02 eV (1.4%), a wider cell (where the site was the same) by 0.007 eV (0.4%), and more held layers by 0.03 eV (1.9%), where the percentages are of those energies' mean size.", "series": ["Thermal ALD on NiAl(100) with Al(N(CH3)2)3 and then H2, in which the metal's precursor changes", "Thermal ALD on NiAl(100) from Ni(iPr-dad)2, in which the co-reactant changes", "Thermal ALD from Ni(iPr-dad)2 and Al(N(CH3)2)3 and then H2, in which the film or its face changes"], "conditions": "Ni(iPr-dad)2 at 10 Pa for 2 s, then Al(N(CH3)2)3 at 100 Pa for 10 s, then H2 at 100 Pa for 10 s, each followed by 5 s in vacuum. Single Al(N(CH3)2)3 units are in equilibrium with larger molecules, which are taken to land as such units with no barrier.", "method": {"slab": "The slab was cut from the crystal at rev-vdW-DF2's lattice (a = 2.881 Å), and is 8.6 Å thick, with its lowest 57% of atoms held and Al outermost. In rev-vdW-DF2 its surface energy is 26% above that of the lowest face that was tried, (110), at chemical potentials midway between those of the film's equilibria with its two neighbouring solids.", "dft": "Plane-wave PAW DFT in our DFT code. Each adsorbed fragment and each step was calculated alone on a slab about 11 to 14 Å wide. Learned potentials proposed poses and paths, and rev-vdW-DF2 gave the structures and the adsorbates' harmonic vibrations. r²SCAN+rVV10, optB88-vdW and RPBE are single points on those. optB88-vdW is close kin to rev-vdW-DF2, so their agreement shows little. RPBE has no dispersion, and can leave a molecule unbound on those structures, which acts as a false barrier to its landing, so its kinetics means little for bulky precursors.", "network": "The steps were listed by rule: the loss of each ligand, the scissions of small fragments, chosen transfers of H and of ligands, and the ways to volatile products. A step outside that list may be faster. A metal complex or silane that any of our cycles doses is taken only in the pose in which it lands, even where a step makes it on the face. Some have a form that is lower by 0.2 to about 2 eV, so such a step can be far too slow. A larger ligand breaks down only by the one or two routes that a rough search with the learned potential PET-MAD found easiest, and takes H in one order. That choice matters: for one Ru precursor, adding other cycles' carbon fragments cut the growth 7 to 600 times, and the precursor's own deposition thousands of times. The co-reactant by itself runs on all this cycle's steps, which depend on the precursor's ligands, so its own deposit, and whether growth counts as self-limited, can differ greatly between cycles on one face.", "rates": "Harmonic transition-state theory, on the adsorbates' own modes less a saddle's lowest, with those under 50 cm⁻¹ raised to that, and ideal gases with their full entropy. There's no tunnelling, and equivalent paths count once. Diffusion and a molecule's landing in its adsorbed state are assumed to have no barrier. An atom joins or leaves a solid, with no barrier, as a bare adatom. On a flat face a lone one usually lies well above the solid, so the last ligand may leave more easily at a real step or island. A metal atom can also do so with one of the face's O, as at a kink, and in a further run with one halogen. Either can give etching, which may or may not be real. Where DFT's layers of a compound film's own elements, or of Al or Zn, gather into islands, atoms also pass straight between those and the solids, which can speed etching as well as growth, though a step's values are a lone adatom's. Other atoms first have to leave theirs.", "simulation": "Our own mean-field rate equations, with 15 sites a nm² and nothing fitted to measurements, ran from the clean face for up to 100 cycles. Residues can go on building up for thousands, so even a growth that isn't marked as still changing may later fall, or stop. By-products never return, one with a metal, Si or B but no C or H leaves no faster than its vapour pressure in that functional allows (where it isn't also a reactant, and the calculated solids and 100 Pa of O2 can make it up; RPBE's is often many powers of ten above the others', and can give false etching), and the face keeps its structure. In a cycle, residues stay on top and block the face, and a solid that their chemical potentials favour is only noted. The precursor was also run by itself, on the steps that all its cycles on this face share, and once more with its metal's carbides, nitrides, oxides and phosphides free to grow and one atomic layer of the film within reach. Any carbon of its own can also become graphite, with no barrier, in a third such run, and in no other. In those three its own O, and its N except on a nitride, are crowded as its other fragments are. No other solid has a surface of its own, so the model can miss the growth of an oxide that ends a real window. The cycles ended sooner only where they repeated exactly, or were very slow to integrate. Any others are marked as still changing if their deposit varied by over 5% plus 0.005 atoms a nm² in the last 30, unless they swing. A swing's mean can depend on the time steps. The metal and each calculated compound of the film's two elements can grow, with no barrier to nucleation or to mixing, though a bare metal atom reaches a compound only through its pure solid, and one atomic layer of the earlier film can react in each cycle, or in the whole of a reactant's run by itself. Many windows rest on that depth. Bare foreign adatoms that are under 1e-20 a site name no solid, unless the face also holds islands of them, or bare carbon chains.", "crowding": "A fragment's binding weakens as in DFT's layers of it, or of one with the same two or more atoms other than H, and steeply beyond the densest, which a small cell can make too sharp for a large ligand. Any other, and NH3, is raised by the layer's spreading pressure times its van der Waals footprint, and if it's volatile by at most its binding. Any attraction in DFT's layers is left out, unless single atoms gather into islands. A gas with a calculated vapour pressure counts as volatile above 1e-4 Pa, a sharp switch that can itself start or stop the growth. Only this cycle's own layers lend their curves, so another cycle on this face may crowd the same fragment differently. A molecule that may lie on top of the layer takes almost no room, so one that evaporates slowly can pile up past a layer. A metal complex's saddle is raised as its reactants are, and any other by the mean of its two sides. There are no hydrogen bonds between unlike species, so NH3 and H2O are hindered too much. In 5678 of our rev-vdW-DF2 calculations of a fragment or a saddle in a layer of another, made after this rule was chosen, the mean rise was 0.52 eV, and 0.80 eV by this rule, whose mean error was 0.50 eV (77% of the rises' mean size). 40% of those layers were of O, CO, Cl or F, and 75% on pure metals. A full layer can jam, since a step's products need their whole size in it, which can give a false lack of growth. Growth can be very sensitive to those sizes: making one residue 7% smaller cut one cycle's a hundredfold, and giving fragments that differ only in H their own sizes, in place of one, moved some onsets by over 200 K, in several functionals alike. The model also assumes that H crowds only H, that bare metal atoms crowd only each other, that a co-reactant's own O, N, halogen, Si, B, Al or Zn species crowd only each other (but for O beside a halide or oxide precursor), and that all the rest crowd each other. In DFT's layers those groups do crowd each other. The assumption stands in for a real layer's defects and for reactions on top of it, so the groups' amounts can add up to more than a real face holds. One further run has a single group. Where a layer was calculated in two cells, and its lone fragment binds more strongly in the wider one than in the narrower, that gain is left out, as is any smaller repulsion."}, "checks_against_measurements": ["This model missed our pass mark against published processes (70% of each outcome right, and temperatures within 50 K, better than guessing their median and 75% in order). So did an earlier version, whose cases guided its changes. It ran at its own doses, on flat faces, and is fitted to no case, but wasn't built blind to any. Growth counted, self-limited or not, at any temperature that the paper tried, unless one foreign solid stayed favoured. The figures are rev-vdW-DF2's. Its new cases are too few for a pass. Of 6 processes that grew the metal, it grew it in 3, but all of those are just old cases with one more dose. In 6 that grew an oxide or a nitride, it grew no metal, but nothing else either. For 7 precursors, its temperatures of decomposition were a mean 219 K from the published ones (42% of the absolute temperature; +162 K with its sign), or 120 K (23%; +40 K) if their carbon can become graphite, against 85 K for guessing their median. Many of the published ones are only upper bounds, and one is disputed. On the old cases, which are no test of the changes, it grew the metal in 19 of the 24 that did (RPBE in 4, and rev-vdW-DF2 in 2 if every adsorbate crowds every other), and wrongly in 3 of the 11 that didn't. It was off by 78 K (16%; +58 K) in 18 lowest reported temperatures of growth, against 47 K for guessing, and by 267 K (50%; +255 K) in 8 of decomposition, or 126 K (24%; +37 K) with graphite, against 86 K. Temperatures outside 50 to 650 °C count as those ends, and without graphite 9 of the 15 precursors didn't decompose below 650 °C. Most of the processes that grew the metal burn the ligands of Ru, Rh or Ir, and none confirms the model's growth from a chloride, or of a silicide or an aluminide.", "The model also missed our pass mark on published processes for Co, Cu, Ni, Pt, W and four nitrides, with no silicide or aluminide among them. They were listed beforehand, but the model was then changed after runs on closely related cycles, and a few weren't calculated. In rev-vdW-DF2 it grew the metal in 13 of 15 that did (7 if every adsorbate crowds every other, and 4 in RPBE), though two of those were only a Cu precursor's own decomposition. The count stayed at 13 until more of nitrogen's steps were added, which made it 14, but that came after these results had been seen, so the gain is no test. It grew the metal in just 2 of 12 more that had been set aside as poorer tests. It grew a conducting nitride in 2 of 10 that did, and only from 450 °C. Of 28 that gave an oxide, another nitride or nothing, it wrongly grew the conductor in 11 (4 with that crowding), and nothing in 14. With O₂ or O₃ as the only co-reactant, all 12 processes of Co, Cu, Ni and W really gave oxides, but it gave the metal in 7. It was off by a mean 122 K (23% of the absolute temperature; +89 K with its sign) in 11 lowest reported temperatures of growth, most of all on the nitrides, against 79 K for guessing their median. In 11 temperatures of decomposition, many only bounds and none on Cu or Ni, it was off by 264 K (51%; +264 K), or 135 K (26%; +84 K) with graphite, against 66 K. Those figures count as 650 °C the 2 that didn't grow below that, and the 7 that didn't decompose (1 with graphite).", "Against the tabulated enthalpies of 26 whole reactions of 12 precursors (halides, carbonyls and RuO₄), for each molecule of precursor, the mean absolute error was 1.57 eV (47% of the mean size) in rev-vdW-DF2, 1.59 (47%) in r²SCAN+rVV10, 1.94 (57%) in optB88-vdW and 1.76 (52%) in RPBE. Every one was too far uphill in every method, so the methods' spread doesn't show this error. VASP repeated three of them in all but RPBE, and was a further 0.05 to 0.36 eV uphill (2% to 13% of the error). In rev-vdW-DF2, 93 differences between them of over 0.3 eV (5.1 on average) were 15% off, and 95% had the right sign. So rev-vdW-DF2 missed our pass mark (0.5 eV and 15%). For 3 that burn two precursors' ligands, the mean absolute error was 5.53 eV (8.9% of the mean size) in rev-vdW-DF2, 4.46 (7.1%) in r²SCAN+rVV10, 5.67 (9.1%) in optB88-vdW and 4.88 (7.8%) in RPBE. So rev-vdW-DF2 missed our pass mark (the same).", "Against 15 barriers of small molecules on Ru, Rh, Ir and NiAl, derived from measurements (three are those of functionals that match molecular beams, one of them RPBE), the mean absolute error was 0.41 eV (46% of the mean size) in rev-vdW-DF2, 0.50 (55%) in r²SCAN+rVV10, 0.35 (39%) in optB88-vdW and 0.16 (18%) in RPBE. On average rev-vdW-DF2 put the 7 from the gas 0.56 eV (77%) too low, the 5 splittings on the surface 0.29 eV (31%) too low and the 3 recombinations 0.28 eV (22%) too high. In rev-vdW-DF2, 29 differences between them of over 0.2 eV (0.87 on average) were 58% off, and 86% had the right sign. So rev-vdW-DF2 missed our pass mark (0.2 eV and 25%, with differences under 50% off and 85% right in sign). RPBE met it. Trends between faces are barely tested. No measured case had a halogen, a precursor or a large ligand, or was on Mo or a silicide.", "Against 9 binding energies of H, O and small molecules on Ru, Rh and Ir, derived from measurements, the mean absolute error was 0.33 eV (29% of the mean size) in rev-vdW-DF2, 0.49 (43%) in r²SCAN+rVV10, 0.33 (29%) in optB88-vdW and 0.29 (25%) in RPBE. In rev-vdW-DF2, all of them were too strong. RPBE's error is mostly that of NH₃ and two alkanes, which it binds too weakly or not at all. In rev-vdW-DF2, 7 differences between them of over 0.2 eV (0.61 on average) were 25% off, and 100% had the right sign. So rev-vdW-DF2 missed our pass mark (0.2 eV and 25%, with differences under 50% off and 85% right in sign). Trends between faces are barely tested. No measured case had a halogen, a precursor or a large ligand, or was on Mo or a compound."], "this_network": {"fragments": 90, "steps": {"with a saddle": 121, "with an estimated top": 2}, "layers": 15}, "how_steps_are_given": "Each functional's list is the reaction energy and the barrier (electronic, in eV), and log10 of the rate constant per second at 200, 300 and 400 °C. All are for the bare face, and count from reactants that lie apart, so crowding changes them. A rate is the constant times each reactant's coverage, and a landing's is for one site at its dose's pressure. The bonds and the prefactor are rev-vdW-DF2's, and the prefactor goes with the electronic barrier at 300 °C. The lists of fastest steps rank only scissions, chosen transfers and desorption, and not additions or most other reverse steps, which may be faster.", "cycle": {"simulation": "rev-vdW-DF2's at 400 °C", "outcome": "the cycles deposit an excess of the co-reactant's metal, with solid AlN favoured; the co-reactant by itself, from the clean face, goes on depositing its own metal", "route": "A closed route for one unit of film, which doesn't run at any useful rate. It's pieced together from the commonest steps in any of that simulation's cycles, with a preference for taking up a co-reactant and for ordinary by-products. On balance this route takes up no H2.", "net": {"reaction": "Ni(iPr-dad)2(g) + 1/2 [Al(N(CH3)2)3]2(g) → NiAl(s) + 2 iPr-dad(g) + 3/2 HN(CH3)2(g) + 3/2 CH3NCH2(g)", "electronic energy, and free energy at 200, 300 and 400 °C with each gas at 1 bar, in eV": {"rev-vdW-DF2": [2.99, -0.38, -1.03, -1.67], "r²SCAN+rVV10": [3.33, -0.04, -0.69, -1.33], "optB88-vdW": [3.43, 0.06, -0.59, -1.23], "RPBE": [0.66, -2.71, -3.36, -4.0]}, "agreement": "The functionals agree on the sign at 300 °C, where they differ by up to 2.77 eV, or 195% of its mean size.", "by_other_methods": {"about": "Enthalpy at 298 K, partly from measurement. The gases and the solid's free atoms are in each method, in Gaussians, with rev-vdW-DF2's vibrations. The atoms condense by their elements' measured enthalpies of sublimation (CRC Handbook, 2000), and a compound forms from its elements in rev-vdW-DF2. It has no spin–orbit coupling, whose lowering of a heavy atom would put deposition further downhill. No rate or simulation uses it. Against the tabulated enthalpies of 12 reductions of gaseous halides and oxides by H₂, the mean absolute error was 0.46 eV (20% of the mean size) in ωB97M-V, 0.55 (23%) in ωB97M(2) and 0.35 (15%) in CCSD(T). So ωB97M-V missed our pass mark (0.5 eV and 15%). On the 26 reactions by which the slabs' methods were checked, the mean absolute error was 0.72 eV (21% of the mean size) in ωB97M-V, 0.85 (25%) in ωB97M(2) and 0.32 (9.4%) in CCSD(T). On the 3 that burn ligands, the mean absolute error was 1.68 eV (2.7% of the mean size) in ωB97M-V, 1.68 (2.7%) in ωB97M(2) and 0.32 (2.1%) in CCSD(T) (on the 1 that gave a value). No scored case had Rh or Ir. The double hybrid ωB97M(2) can break down on Ni and Co complexes: it gives 4.0 eV for Ni(CO)4 → Ni + 4 CO, over twice CCSD(T)'s 1.9. No scored case had Co.", "enthalpy_at_25_°C_eV": {"ωB97M-V": 2.51, "ωB97M(2)": 2.87}}}, "doses": [{"dose": "Ni(iPr-dad)2", "sum": "Ni(iPr-dad)2(g) + Al* → NiAl(s) + 2 iPr-dad(g)", "steps": [{"step": "Ni(iPr-dad)2(g) → Ni(iPr-dad)2*", "rev-vdW-DF2": [-2.64, 0.0, 3.6, 3.6, 3.6], "r²SCAN+rVV10": [-3.55, 0.0, 3.6, 3.6, 3.6], "optB88-vdW": [-2.91, 0.0, 3.6, 3.6, 3.6], "RPBE": [0.0, 0.0, -3.8, -3.8, -3.7]}, {"step": "Ni(iPr-dad)2* → Ni(iPr-dad)* + iPr-dad*", "note": "Its top isn't a converged saddle, but is held where a learned potential's was. In DFT further bonds parted beyond its top.", "rev-vdW-DF2": [-4.69, 0.09, 11.7, 11.9, 12.0], "r²SCAN+rVV10": [-4.19, 0.21, 10.5, 10.8, 11.1], "optB88-vdW": [-4.62, 0.11, 11.5, 11.7, 11.9], "RPBE": [-4.47, 0.17, 10.9, 11.2, 11.4], "log10_prefactor": 12.7}, {"step": "Ni(iPr-dad)* → Ni* + iPr-dad*", "rev-vdW-DF2": [-0.37, 5.1, 6.3, 7.3], "r²SCAN+rVV10": [-0.23, 0.88, 3.8, 5.3, 6.4], "optB88-vdW": [-0.47, 0.71, 5.7, 6.9, 7.7], "RPBE": [-0.38, 0.84, 4.3, 5.7, 6.7], "bonds_at_the_saddle": "Ni–C 2.92 Å", "log10_prefactor": 13.1}, {"step": "iPr-dad* → iPr-dad(g)", "times": "2", "rev-vdW-DF2": [4.16, 4.16, -24.2, -16.5, -11.1], "r²SCAN+rVV10": [4.47, 4.47, -27.5, -19.2, -13.4], "optB88-vdW": [4.34, 4.34, -26.1, -18.0, -12.4], "RPBE": [2.08, 2.08, -2.1, 1.8, 4.4], "log10_prefactor": 20.1}, {"step": "Ni* → Ni(s)", "reaction_energy_eV": {"rev-vdW-DF2": 0.21, "r²SCAN+rVV10": -0.05, "optB88-vdW": 0.28, "RPBE": 0.38}}, {"step": "5/3 Ni(s) + Al* → 1/3 Ni5Al3(s)", "times": "3/5", "reaction_energy_eV": {"rev-vdW-DF2": -0.99, "r²SCAN+rVV10": -0.97, "optB88-vdW": -0.92, "RPBE": -0.97}}, {"step": "1/2 Ni5Al3(s) + Al* → 5/2 NiAl(s)", "times": "2/5", "reaction_energy_eV": {"rev-vdW-DF2": -0.49, "r²SCAN+rVV10": -0.64, "optB88-vdW": -0.39, "RPBE": -0.51}}]}, {"dose": "Al(N(CH3)2)3", "sum": "1/2 [Al(N(CH3)2)3]2(g) → Al* + 3/2 HN(CH3)2(g) + 3/2 CH3NCH2(g)", "steps": [{"step": "[Al(N(CH3)2)3]2(g) → 2 Al(N(CH3)2)3*", "times": "1/2", "rev-vdW-DF2": [-4.9, 0.0, 4.7, 4.6, 4.3], "r²SCAN+rVV10": [-5.15, 0.0, 4.7, 4.6, 4.5], "optB88-vdW": [-5.0, 0.0, 4.7, 4.6, 4.5], "RPBE": [-2.59, 0.0, -0.3, -1.7, -2.7]}, {"step": "Al(N(CH3)2)3* → Al(N(CH3)2)2* + N(CH3)2*", "rev-vdW-DF2": [-0.37, 0.66, 6.6, 7.8, 8.6], "r²SCAN+rVV10": [-0.41, 0.74, 5.7, 7.1, 8.0], "optB88-vdW": [-0.26, 0.66, 6.6, 7.8, 8.6], "RPBE": [-0.29, 0.54, 7.8, 8.8, 9.5], "bonds_at_the_saddle": "Al–N 3.28 Å", "log10_prefactor": 13.6}, {"step": "Al(N(CH3)2)2* → Al(N(CH3)2)* + N(CH3)2*", "rev-vdW-DF2": [-0.15, 0.84, 5.0, 6.5, 7.5], "r²SCAN+rVV10": [-0.14, 0.98, 3.5, 5.2, 6.5], "optB88-vdW": [-0.14, 0.84, 5.0, 6.5, 7.5], "RPBE": [-0.14, 0.95, 3.8, 5.5, 6.7], "bonds_at_the_saddle": "Al–N 2.85 Å", "log10_prefactor": 13.9}, {"step": "N(CH3)2* → CH3NCH2* + H*", "times": "3/2", "rev-vdW-DF2": [-0.5, 0.85, 5.6, 7.0, 7.9], "r²SCAN+rVV10": [-0.53, 0.9, 5.0, 6.5, 7.5], "optB88-vdW": [-0.57, 0.83, 5.8, 7.1, 8.1], "RPBE": [-0.38, 0.82, 5.9, 7.2, 8.1], "bonds_at_the_saddle": "C–H 1.85 Å", "log10_prefactor": 14.4}, {"step": "CH3NCH2* → CH3NCH2(g)", "times": "3/2", "rev-vdW-DF2": [2.7, 2.7, -10.0, -5.2, -1.8], "r²SCAN+rVV10": [2.91, 2.91, -12.3, -7.0, -3.4], "optB88-vdW": [2.77, 2.77, -10.8, -5.8, -2.3], "RPBE": [1.84, 1.84, -0.9, 2.4, 4.7], "log10_prefactor": 18.6}, {"step": "Al(N(CH3)2)* + H* → Al* + HN(CH3)2*", "times": "3/2", "note": "Its top is the highest of several saddles.", "rev-vdW-DF2": [0.19, 1.42, -0.7, 1.9, 3.7], "r²SCAN+rVV10": [0.19, 1.51, -1.6, 1.2, 3.1], "optB88-vdW": [0.25, 1.5, -1.5, 1.2, 3.2], "RPBE": [-0.02, 1.03, 3.5, 5.3, 6.7], "bonds_at_the_saddle": "Al–N 1.91 Å, N–H 1.51 Å", "log10_prefactor": 14.4}, {"step": "HN(CH3)2* → HN(CH3)2(g)", "times": "3/2", "rev-vdW-DF2": [1.41, 1.41, 3.0, 5.4, 7.1], "r²SCAN+rVV10": [1.52, 1.52, 1.9, 4.5, 6.3], "optB88-vdW": [1.45, 1.45, 2.7, 5.1, 6.8], "RPBE": [0.72, 0.72, 10.4, 11.5, 12.3], "log10_prefactor": 17.8}, {"step": "Al* + N(CH3)2* → Al(N(CH3)2)*", "times": "1/2", "rev-vdW-DF2": [0.43, 1.22, 0.6, 2.9, 4.4], "r²SCAN+rVV10": [0.45, 1.4, -1.2, 1.4, 3.1], "optB88-vdW": [0.45, 1.23, 0.6, 2.9, 4.4], "RPBE": [0.48, 1.24, 0.5, 2.7, 4.3], "bonds_at_the_saddle": "Al–N 2.94 Å", "log10_prefactor": 13.6}]}]}, "competing_reactions": {"fastest_steps_of_each_reactant_and_ligand": {"Ni(iPr-dad)2*": [{"step": "Ni(iPr-dad)2* → Ni(iPr-dad)* + iPr-dad*", "values": "as above"}, {"step": "Ni(iPr-dad)2* → Ni(CH3CH(CH2)NCHCHNCH(CH3)CH3)(iPr-dad)* + H*", "rev-vdW-DF2": [-4.15, 1.15, 2.2, 4.1, 5.4], "r²SCAN+rVV10": [-3.77, 1.23, 1.4, 3.4, 4.8], "optB88-vdW": [-4.16, 1.21, 1.6, 3.5, 4.9], "RPBE": [-3.34, 1.19, 1.9, 3.8, 5.1], "bonds_at_the_saddle": "C–H 1.55 Å", "log10_prefactor": 14.2}, {"step": "Ni(iPr-dad)2* → Ni(iPr-dad)2(g)", "rev-vdW-DF2": [2.64, 2.64, -7.8, -2.8, 0.6], "r²SCAN+rVV10": [3.55, 3.55, -17.4, -10.8, -6.2], "optB88-vdW": [2.91, 2.91, -10.6, -5.2, -1.4], "RPBE": [0.0, 0.0, 13.0, 13.1, 13.1], "log10_prefactor": 20.4}], "Al(N(CH3)2)3*": [{"step": "Al(N(CH3)2)3* → Al(N(CH3)2)2* + N(CH3)2*", "values": "as above"}, {"step": "Al(N(CH3)2)3* → Al(N(CH3)2)3(g)", "rev-vdW-DF2": [3.4, 3.4, -16.4, -10.2, -5.9], "r²SCAN+rVV10": [3.63, 3.63, -18.8, -12.2, -7.6], "optB88-vdW": [3.52, 3.52, -17.6, -11.2, -6.8], "RPBE": [1.72, 1.72, 1.5, 4.6, 6.7], "log10_prefactor": 19.7}], "H2*": [{"step": "H2* → H2(g)", "rev-vdW-DF2": [0.04, 0.04, 11.3, 11.2, 11.1], "r²SCAN+rVV10": [0.03, 0.03, 11.4, 11.3, 11.2], "optB88-vdW": [0.05, 0.05, 11.2, 11.1, 11.0], "RPBE": [0.0, 0.0, 11.7, 11.5, 11.4], "log10_prefactor": 11.5}, {"step": "H2* → 2 H*", "rev-vdW-DF2": [-1.0, 0.2, 8.2, 8.5, 8.6], "r²SCAN+rVV10": [-1.13, 0.22, 7.9, 8.3, 8.5], "optB88-vdW": [-1.07, 0.22, 8.0, 8.3, 8.5], "RPBE": [-0.84, 0.32, 6.9, 7.4, 7.7], "bonds_at_the_saddle": "H–H 0.83 Å", "log10_prefactor": 10.2}], "iPr-dad*": [{"step": "iPr-dad* → CH3CH(CH3)NCHCH* + CH3CH(CH3)N*", "rev-vdW-DF2": [-0.74, 0.64, 7.0, 8.1, 8.9], "r²SCAN+rVV10": [-0.75, 0.64, 7.0, 8.1, 8.9], "optB88-vdW": [-0.82, 0.59, 7.5, 8.6, 9.3], "RPBE": [-1.13, 0.62, 7.2, 8.3, 9.1], "log10_prefactor": 13.8}, {"step": "iPr-dad* → 2 CH3CH(CH3)NCH*", "rev-vdW-DF2": [-0.91, 0.81, 4.9, 6.4, 7.4], "r²SCAN+rVV10": [-0.91, 0.87, 4.2, 5.8, 7.0], "optB88-vdW": [-0.98, 0.78, 5.2, 6.6, 7.6], "RPBE": [-1.03, 0.72, 5.9, 7.2, 8.1], "log10_prefactor": 13.5}, {"step": "iPr-dad* → CH3CH(CH2)NCHCHNCH(CH3)CH3* + H*", "rev-vdW-DF2": [-0.58, 1.31, -0.2, 2.1, 3.7], "r²SCAN+rVV10": [-0.69, 1.3, -0.1, 2.1, 3.7], "optB88-vdW": [-0.6, 1.41, -1.2, 1.2, 3.0], "RPBE": [-0.53, 1.35, -0.6, 1.7, 3.4], "log10_prefactor": 13.6}, {"step": "iPr-dad* → iPr-dad(g)", "values": "as above"}], "N(CH3)2*": [{"step": "N(CH3)2* → CH3NCH2* + H*", "values": "as above"}]}, "the_precursor_alone": {"about": "One dose and purge of the precursor on the clean face at 400 °C, in rev-vdW-DF2's simulation.", "gases_given_off_less_taken_up_per_nm2": {"H2(g)": 5.4, "Ni(iPr-dad)2(g)": -0.8, "CH3CCH(g)": 0.08, "CH3CH(CH3)NCH2(g)": 0.062, "C2H2(g)": 0.014, "CH3CH2CH3(g)": 0.0057}, "left_on_each_nm2": {"CH2C(CH2)N*": 1.6, "CHCHN*": 1.5, "CH2CCH*": 1.5, "Ni*": 1.1, "Al*": 0.27, "C*": 0.054}, "one_of_its_routes": "Ni(iPr-dad)2(g) → Ni* + 2 CH2C(CH2)N* + 2 CH2CCH* + 2 CHCHN* + 7 H2(g)", "steps": [{"step": "Ni(iPr-dad)2(g) → Ni(iPr-dad)2*", "values": "as above"}, {"step": "Ni(iPr-dad)2* → Ni(iPr-dad)* + iPr-dad*", "values": "as above"}, {"step": "Ni(iPr-dad)* → Ni* + iPr-dad*", "values": "as above"}, {"step": "iPr-dad* → CH3CH(CH3)NCHCH* + CH3CH(CH3)N*", "times": "2", "values": "as above"}, {"step": "CH3CH(CH3)NCHCH* → CH3C(CH3)NCHCH* + H*", "times": "2", "rev-vdW-DF2": [0.27, 0.87, 4.9, 6.2, 7.1], "r²SCAN+rVV10": [0.31, 0.97, 3.8, 5.3, 6.3], "optB88-vdW": [0.24, 0.88, 4.8, 6.1, 7.0], "RPBE": [0.33, 1.11, 2.4, 4.1, 5.3], "bonds_at_the_saddle": "C–H 1.54 Å", "log10_prefactor": 13.8}, {"step": "CH3C(CH3)NCHCH* → CH3CCH3* + CHCHN*", "times": "2", "rev-vdW-DF2": [-0.75, 0.82, 5.3, 6.6, 7.6], "r²SCAN+rVV10": [-0.83, 0.84, 5.1, 6.5, 7.5], "optB88-vdW": [-0.85, 0.75, 6.1, 7.3, 8.2], "RPBE": [-0.65, 1.02, 3.1, 4.9, 6.1], "bonds_at_the_saddle": "N–C 2.25 Å", "log10_prefactor": 13.9}, {"step": "CH3CH(CH3)N* → CH3C(CH3)N* + H*", "times": "2", "rev-vdW-DF2": [-0.41, 0.17, 12.0, 12.1, 12.2], "r²SCAN+rVV10": [-0.47, 0.13, 12.5, 12.5, 12.5], "optB88-vdW": [-0.42, 0.2, 11.7, 11.9, 12.0], "RPBE": [-0.45, 0.31, 10.5, 10.9, 11.2], "bonds_at_the_saddle": "C–H 1.54 Å", "log10_prefactor": 13.6}, {"step": "CH3C(CH3)N* → CH3C(CH2)N* + H*", "times": "2", "rev-vdW-DF2": [-0.44, 0.91, 3.7, 5.1, 6.1], "r²SCAN+rVV10": [-0.51, 1.0, 2.8, 4.3, 5.4], "optB88-vdW": [-0.49, 0.89, 3.9, 5.2, 6.2], "RPBE": [-0.14, 1.12, 1.5, 3.2, 4.5], "bonds_at_the_saddle": "C–H 1.70 Å", "log10_prefactor": 13.1}, {"step": "CH3C(CH2)N* → CH2C(CH2)N* + H*", "times": "2", "rev-vdW-DF2": [-0.96, 0.88, 4.8, 6.1, 7.1], "r²SCAN+rVV10": [-1.03, 1.01, 3.4, 5.0, 6.1], "optB88-vdW": [-1.01, 0.84, 5.1, 6.4, 7.4], "RPBE": [-0.79, 0.97, 3.8, 5.3, 6.4], "bonds_at_the_saddle": "C–H 1.81 Å", "log10_prefactor": 13.9}, {"step": "CH3CCH3* → CH3CCH2* + H*", "times": "2", "rev-vdW-DF2": [-0.29, 0.96, 4.4, 5.9, 7.0], "r²SCAN+rVV10": [-0.38, 0.97, 4.2, 5.8, 6.9], "optB88-vdW": [-0.32, 0.96, 4.4, 5.9, 7.0], "RPBE": [-0.19, 1.07, 3.2, 5.0, 6.2], "bonds_at_the_saddle": "C–H 1.77 Å", "log10_prefactor": 14.4}, {"step": "CH3CCH2* → CH3CCH* + H*", "times": "2", "rev-vdW-DF2": [-0.35, 0.51, 8.5, 9.3, 9.8], "r²SCAN+rVV10": [-0.25, 0.56, 8.0, 8.9, 9.5], "optB88-vdW": [-0.43, 0.48, 8.8, 9.5, 10.0], "RPBE": [-0.31, 0.57, 7.9, 8.8, 9.4], "bonds_at_the_saddle": "C–H 1.76 Å", "log10_prefactor": 13.8}, {"step": "CH3CCH* → CH2CCH* + H*", "times": "2", "rev-vdW-DF2": [-0.24, 1.13, 2.1, 4.0, 5.3], "r²SCAN+rVV10": [-0.4, 1.07, 2.7, 4.5, 5.7], "optB88-vdW": [-0.27, 1.18, 1.6, 3.6, 4.9], "RPBE": [-0.11, 1.27, 0.6, 2.7, 4.2], "bonds_at_the_saddle": "C–H 1.56 Å", "log10_prefactor": 13.9}, {"step": "2 H* → H2*", "times": "7", "rev-vdW-DF2": [1.0, 1.2, 0.7, 2.9, 4.5], "r²SCAN+rVV10": [1.13, 1.35, -0.9, 1.6, 3.4], "optB88-vdW": [1.07, 1.28, -0.2, 2.2, 3.9], "RPBE": [0.84, 1.16, 1.1, 3.3, 4.8], "bonds_at_the_saddle": "H–H 0.83 Å", "log10_prefactor": 13.5}, {"step": "H2* → H2(g)", "times": "7", "values": "as above"}]}, "by_thermodynamics": {"about": "Each reactant's most favourable overall reaction by itself or with the film, whatever its rate, among the calculated solids and this network's gases, by rev-vdW-DF2's free energy at 300 °C.", "Ni(iPr-dad)2": {"reaction": "23/2 NiAl(s) + Ni(iPr-dad)2(g) → 5/2 Ni5Al3(s) + 4 AlN(s) + 8 C(s) + 8 CH4(g)", "electronic energy, and free energy at 200, 300 and 400 °C with each gas at 1 bar, in eV": {"rev-vdW-DF2": [-13.18, -17.74, -18.55, -19.34], "r²SCAN+rVV10": [-13.68, -18.25, -19.06, -19.84], "optB88-vdW": [-14.22, -18.79, -19.6, -20.38], "RPBE": [-11.98, -16.54, -17.35, -18.14]}, "agreement": "The functionals agree on the sign at 300 °C, where they differ by up to 2.25 eV, or 12% of its mean size."}, "Al(N(CH3)2)3": {"reaction": "10 NiAl(s) + [Al(N(CH3)2)3]2(g) → 2 Ni5Al3(s) + 6 AlN(s) + 3 C(s) + 9 CH4(g)", "electronic energy, and free energy at 200, 300 and 400 °C with each gas at 1 bar, in eV": {"rev-vdW-DF2": [-14.63, -19.82, -20.74, -21.63], "r²SCAN+rVV10": [-15.45, -20.65, -21.56, -22.46], "optB88-vdW": [-15.64, -20.83, -21.74, -22.64], "RPBE": [-13.9, -19.09, -20.0, -20.9]}, "agreement": "The functionals agree on the sign at 300 °C, where they differ by up to 1.74 eV, or 8% of its mean size."}, "H2": "none"}, "decomposition_in_the_gas": {"method": "Single points in Gaussian bases in our DFT code, on PBE0-D3(BJ) structures, for the single steps that a search with the learned potential OrbMol-v2 found likeliest. Saddles have transition-state theory's rates, and bonds that break without one a ceiling, from rejoining at every collision. The rates are for 10 Pa of the vapour in 100 Pa of N2, and are forward ones alone, so less is lost where the products rejoin. Surfaces, chains and routes of several steps aren't counted, and can be far faster. Against 5 measured rates of silanes' and aluminium alkyls' eliminations at high pressure, the rates were off by a mean factor of 18.1 in ωB97M-V, 19.8 in PBE0-D3(BJ) and 86.0 in r²SCAN-D4. As free-energy barriers, in ωB97M-V, 8 differences between them of over 0.2 eV (0.68 on average) were 29% off, and 100% had the right sign. So ωB97M-V missed our pass mark (tenfold, with differences under 50% off and 85% right in sign). No transition metal's rate was checked, nor the slowing at low pressure. These rates aren't in the simulation.", "Ni(iPr-dad)2": {"fastest_at_400_°C": "Ni(iPr-dad)2 → Ni(iPr-dad) + iPr-dad", "doubts": ["Some of these results are doubtful; see the notes after them."], "log10 of a ceiling on the calculated channels' forward rate per second at 200, 300 and 400 °C": {"ωB97M-V": [-4.8, -0.2, 3.0], "PBE0-D3(BJ)": [-4.6, -0.4, 2.6], "r²SCAN-D4": [-3.1, 0.8, 3.5], "ωB97M(2)": [-3.0, 1.3, 4.3]}, "notes_on_the_results": {"doubts": ["The fastest channel, Ni(iPr-dad)2 → Ni(iPr-dad) + iPr-dad, needs a change of spin, so its real rate may be lower by many powers of ten."]}}, "Al(N(CH3)2)3": {"fastest_at_400_°C": "Al(N(CH3)2)3 → AlH(N(CH3)2)2 + CH3NCH2", "doubts": ["These are the rates of the route through single Al(N(CH3)2)3 alone, and neither the vapour's rate nor a ceiling on it: at 300 °C it's mostly oligomers, which may decompose far faster by themselves.", "Some of these results are doubtful; see the notes after them."], "log10 of the calculated channels' forward rate per second at 200, 300 and 400 °C": {"ωB97M-V": [-10.5, -5.0, -1.2], "PBE0-D3(BJ)": [-9.6, -4.3, -0.5], "r²SCAN-D4": [-8.3, -3.2, 0.4], "ωB97M(2)": [-10.5, -5.0, -1.2], "CCSD(T)": [-10.8, -5.3, -1.4]}, "notes_on_the_results": {"doubts": ["The splitting of Al2(N(CH3)2)6 isn't counted as decomposition. In ωB97M-V, under 0.1% of the formula units in 10 Pa are single Al(N(CH3)2)3 at 100 °C, and 16.8% at 400 °C. The total lacks their reactions with each other, and the oligomers' own channels."]}}, "H2": {"fastest_at_400_°C": "H2 → 2 H", "log10 of a ceiling on the calculated channels' forward rate per second at 200, 300 and 400 °C": {"ωB97M-V": [-39.8, -31.6, -25.8], "PBE0-D3(BJ)": [-38.0, -30.1, -24.5], "r²SCAN-D4": [-39.4, -31.3, -25.6], "ωB97M(2)": [-39.8, -31.6, -25.8], "CCSD(T)": [-40.2, -31.9, -26.1]}}}}, "simulated_growth": {"about": "Simulated every 25 °C. Growth is the metal's atoms a nm² in the last cycle, and counts from 0.15. It's unlimited, as in chemical vapour deposition, if it's over 30 or if a dose of the precursor by itself still deposits over a quarter as much after 200 to 1,900 s of it, on the shared steps, which lack any traps or routes that this cycle's add. That deposit may then still be changing, by tenfold or more. What one reactant deposits otherwise is named at about that share, and etching is a net loss of the metal. Such rates assume an endless supply of gas. Self-limited growth needn't be saturated, since the cycle may clear the residues that stop a reactant by itself. A window is where growth is self-limited, the metal's share of the deposit is within 9 at.% of the film's, the precursor doesn't go on depositing with its residues, and no foreign solid is named. One is named only if it's favoured at the end of every dose (in unlimited growth, of the precursor's), among the elements and the incomplete set of compounds, nearly all binary, that were calculated. The face also has to hold over one atom a nm² of each of its foreign elements, even if only in whole ligands, so a solid may be favoured within a window too. Of several, the one that gains most for each of its atoms is named, though another may be more stable. All four functionals put every checked deposition from a halide, a carbonyl or RuO4 too far uphill, by about half of its enthalpy's mean size, so a lack of growth, or etching, may be false even where they agree.", "doubt": "The precursor's carbon has no sink in the model's main runs, so any that stays shuts the face, and limits the growth by assumption. A lack of deposition by the precursor alone, or a window's upper end, is therefore no sign that it's stable. In the other limit, if its carbon can also become graphite with no barrier, which may be too easy, the precursor alone still stops up to 650 °C in rev-vdW-DF2. Other residues, or fragments that don't reach bare C, can still shut the face, so that is no sign of stability either.", "rev-vdW-DF2": {"outcomes": {"50 to 150 °C": "no growth of NiAl, with solid C favoured", "175 to 200 °C": "no growth of NiAl, with solid C favoured; the co-reactant by itself, from the clean face, goes on depositing its own metal", "225 °C": "no growth of NiAl, with solid C favoured", "250 to 275 °C": "the cycles deposit an excess of the co-reactant's metal, with solid C favoured", "300 to 475 °C": "the cycles deposit an excess of the co-reactant's metal, with solid AlN favoured; the co-reactant by itself, from the clean face, goes on depositing its own metal", "500 °C": "growth, off the film's composition, with solid AlN favoured; the co-reactant by itself, from the clean face, goes on depositing its own metal", "525 to 650 °C": "the cycles deposit an excess of the co-reactant's metal, off the film's composition, with solid AlN favoured; the co-reactant by itself, from the clean face, goes on depositing its own metal"}, "°C": [100, 150, 200, 250, 300, 350, 400], "Ni in a cycle": [0, 0, 0, 0, 0, 0.005, 0], "Al in a cycle": [0, 0, 0.24, 1.3, 7.4, 15, 12], "Ni from the precursor alone, with no sink for its carbon": [0, 0, 0, 0, 0, 0, 0], "Ni from the precursor alone, if its residues can form solids, and its carbon graphite, with no barrier": [0, 0, 0, 0, 0, 0, 0], "atoms from Al(N(CH3)2)3 alone, in one dose after a long exposure of the clean face": [0, 0.018, 0.99, -0.0079, 0.26, 3.2, 31], "still_changing_in_the_last_cycle": "175 to 225, 275 to 300, 350 to 400 and 500 °C", "C left in broken ligands by its first dose": [15, 12, 12, 12, 12, 12, 12], "at_225_°C_where_the_cycles_give_no_growth": {"left_on_each_nm2": {"Al*": 12, "AlH*": 5.3, "CH2C(CH2)N*": 1.9, "CHCHN*": 1.9}, "most_limiting_step": "The face is still slowly filling with N, of which the doses remove less than they bring."}}, "r²SCAN+rVV10": {"outcomes": {"50 to 250 °C": "no growth of NiAl, with solid C favoured", "275 °C": "the cycles deposit an excess of the co-reactant's metal, with solid C favoured; the co-reactant by itself, from the clean face, goes on depositing its own metal", "300 to 500 °C": "the cycles deposit an excess of the co-reactant's metal, with solid AlN favoured; the co-reactant by itself, from the clean face, goes on depositing its own metal", "525 to 550 °C": "no growth of NiAl, with solid AlN favoured; the co-reactant by itself, from the clean face, goes on depositing its own metal", "575 °C": "no growth of NiAl, with solid C favoured; the co-reactant by itself, from the clean face, goes on depositing its own metal", "600 to 650 °C": "the cycles deposit an excess of the co-reactant's metal, off the film's composition, with solid AlN favoured; the co-reactant by itself, from the clean face, goes on depositing its own metal"}, "°C": [100, 150, 200, 250, 300, 350, 400], "Ni in a cycle": [0, 0.0063, 0, 0, 0, 0.0053, 0], "Al in a cycle": [0, 0.0067, 0.0065, 0.63, 3.6, 12, 11], "Ni from the precursor alone, with no sink for its carbon": [0, 0, 0, 0, 0, 0, 0], "Ni from the precursor alone, if its residues can form solids, and its carbon graphite, with no barrier": [0, 0, 0, 0, 0, 0, 0], "atoms from Al(N(CH3)2)3 alone, in one dose after a long exposure of the clean face": [0, 0.017, 0.14, 0.13, 1.2, 13, 75], "still_changing_in_the_last_cycle": "150 to 275, 325 to 375 and 525 to 575 °C", "C left in broken ligands by its first dose": [15, 13, 12, 12, 12, 12, 12], "at_250_°C_where_the_cycles_give_no_growth": {"left_on_each_nm2": {"Al*": 9.2, "Al(N(CH3)2)*": 2.4, "CH2C(CH2)N*": 2.0, "CHCHN*": 2.0}, "most_limiting_step": "The face is still slowly filling with N, of which the doses remove less than they bring."}}, "optB88-vdW": {"outcomes": {"50 to 275 °C": "no growth of NiAl, with solid C favoured", "300 to 450 °C": "no growth of NiAl, with solid AlN favoured", "475 °C": "the cycles deposit an excess of the co-reactant's metal, with solid AlN favoured; the co-reactant by itself, from the clean face, goes on depositing its own metal", "500 °C": "no growth of NiAl, with solid C favoured; the co-reactant by itself, from the clean face, goes on depositing its own metal", "525 °C": "growth, off the film's composition, with solid AlN favoured; the co-reactant by itself, from the clean face, goes on depositing its own metal", "550 to 650 °C": "the cycles deposit an excess of the co-reactant's metal, off the film's composition, with solid AlN favoured; the co-reactant by itself, from the clean face, goes on depositing its own metal"}, "°C": [100, 150, 200, 250, 300, 350, 400], "Ni in a cycle": [0, 0, 0, 0, 0, 0, 0], "Al in a cycle": [0, 0.02, 0.021, 0.0073, -0.038, 0.016, 0.058], "Ni from the precursor alone, with no sink for its carbon": [0, 0, 0, 0, 0, 0, 0], "Ni from the precursor alone, if its residues can form solids, and its carbon graphite, with no barrier": [0, 0, 0, 0, 0, 0, 0], "still_changing_in_the_last_cycle": "150, 200 to 225, 275 to 300, 375 to 425 and 500 °C", "C left in broken ligands by its first dose": [14, 12, 12, 12, 12, 12, 12], "at_400_°C_where_the_cycles_give_no_growth": {"left_on_each_nm2": {"Al*": 9.8, "CH2C(CH2)N*": 2.9, "N*": 2.7, "C*": 2.4}, "most_limiting_step": "The face is still slowly filling with N, of which the doses remove less than they bring."}}, "RPBE": {"outcomes": {"50 °C": "no growth of NiAl", "75 °C": "no growth of NiAl, with solid AlN favoured", "100 to 250 °C": "no growth of NiAl, with solid C favoured", "275 to 425 °C": "the cycles deposit an excess of the co-reactant's metal, with solid C favoured", "450 to 650 °C": "the cycles deposit an excess of the co-reactant's metal, with solid C favoured; the co-reactant by itself, from the clean face, goes on depositing its own metal"}, "°C": [100, 150, 200, 250, 300, 350, 400], "Ni in a cycle": [0, 0, 0, 0, 0, 0, 0], "Al in a cycle": [0, -0.017, 0, 0.047, 3.9, 13, 60], "Ni from the precursor alone, with no sink for its carbon": [0, 0, 0, 0, 0, 0, 0], "Ni from the precursor alone, if its residues can form solids, and its carbon graphite, with no barrier": [0, 0, 0, 0, 0, 0, 0], "atoms from Al(N(CH3)2)3 alone, in one dose after a long exposure of the clean face": [0, 0.03, 0.025, 0.12, 0.0064, 0.014, 0.019], "still_changing_in_the_last_cycle": "150 to 175 and 250 to 275 °C", "C left in broken ligands by its first dose": [0, 0, 0, 0, 0, 0, 0], "at_250_°C_where_the_cycles_give_no_growth": {"left_on_each_nm2": {"Al*": 10, "CH2*": 7.8, "AlH*": 6.2, "C*": 0.65}, "most_limiting_step": "The face is still slowly filling with C, of which the doses remove less than they bring."}}, "rev-vdW-DF2, if every adsorbate crowds every other": {"50 to 75 °C": "no growth of NiAl", "100 to 325 °C": "no growth of NiAl, with solid C favoured", "350 to 375 °C": "no growth of NiAl, with solid C favoured; the co-reactant by itself, from the clean face, goes on depositing its own metal", "400 to 450 °C": "no growth of NiAl, with solid AlN favoured; the co-reactant by itself, from the clean face, goes on depositing its own metal", "475 to 525 °C": "the cycles deposit an excess of the co-reactant's metal, with solid AlN favoured; the co-reactant by itself, from the clean face, goes on depositing its own metal", "550 to 650 °C": "the cycles deposit an excess of the co-reactant's metal, off the film's composition, with solid AlN favoured; the co-reactant by itself, from the clean face, goes on depositing its own metal"}}, "one_simulated_cycle": {"about": "Cycle 100 of rev-vdW-DF2's simulation at 400 °C, on each nm². Only the largest amounts are given.", "doses": [{"dose": "Ni(iPr-dad)2", "gases_given_off_less_taken_up": {"H2(g)": 0.021}, "left_after_its_purge": {"Al*": 10, "CH2C(CH2)N*": 3.9, "N*": 3.5}, "change_in_solids": {"Al(s)": 0.058}}, {"dose": "Al(N(CH3)2)3", "gases_given_off_less_taken_up": {"CH3NCH2(g)": 65, "AlH(N(CH3)2)2(g)": 39, "[Al(N(CH3)2)3]2(g)": -20, "Al(N(CH3)2)3(g)": -10, "H2(g)": 8.9, "HN(CH3)2(g)": 8.2, "HCN(g)": 0.03}, "left_after_its_purge": {"Al*": 11, "CH2C(CH2)N*": 3.9, "N*": 3.5, "Al(N(CH3)2)*": 2.0, "Al(N(CH3)2)2*": 0.093}, "change_in_solids": {"Al(s)": 10}}, {"dose": "H2", "gases_given_off_less_taken_up": {"HN(CH3)2(g)": 1.1, "H2(g)": -0.64, "Al(N(CH3)2)3(g)": 0.31, "CH3NCH2(g)": 0.084, "AlH(N(CH3)2)2(g)": 0.048, "CH4(g)": 0.016, "CH3(g)": 0.015}, "left_after_its_purge": {"Al*": 11, "CH2C(CH2)N*": 3.9, "N*": 3.5, "AlH*": 0.068}, "change_in_solids": {"Al(s)": 1.7}}]}, "simulated_window_up_to_400_°C": {"rev-vdW-DF2": "none", "r²SCAN+rVV10": "none", "optB88-vdW": "none", "RPBE": "none", "agreement": "No functional has one.", "rev-vdW-DF2, if every adsorbate crowds every other": "none"}}